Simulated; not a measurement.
{"formula": "V3Te4", "space_group": "C2/m", "property": "surface energy and work function", "of": {"face": "(1 0 0)", "termination": "half a plane of V, with Te at 1.40 Å beneath it as cut"}, "method": {"name": "r²SCAN on a slab", "program": "dft", "known_error": "In our r²SCAN tests on four faces of Fe and Ni, work functions were 0.25 to 1.0 eV too low, and Fe's mean surface energy matched measurement; other magnets' are untested."}, "notes": ["The surface stress is rough: in our test on one face of a metal, it went from 0.8 to 1.9 N/m with the mesh and the thickness.", "The moments are sizes, for each element's outermost atoms, however deep those lie. Each is within a sphere whose radius is about 0.4 of its atom's shortest bond, so a change in that bond at the face changes the value by that alone.", "The cut leaves half of one plane on each side, and a face that ends in a whole plane can have very different values.", "The cut breaks 10.8 V–Te (2.77 to 2.82 Å) and 3.6 V–V (3.20 Å) bonds per nm², for the two new faces together.", "The slab is bare and stoichiometric. A learned potential (PET-OMat) chose its cut and starting positions, from which r²SCAN relaxed it. A reconstruction may have been missed, and no other thickness was tried.", "The values leave out spin–orbit coupling.", "The remaining notes are on the crystal's structure and ground state.", "r²SCAN can give a metal moments that are too large, or that the real one lacks, and can choose the wrong order.", "r²SCAN's large moments on V made several metals' volumes over 5% too large in our tests."], "caution": "Some of these results are doubtful; see the notes after them.", "structure": {"cell": {"a": 14.365, "b": 3.998, "c": 6.931, "beta": 120.4}, "sites": [["V", "2a", 0, 0, 0], ["V", "4i", 0.2571, 0, 0.2268], ["Te", "4i", 0.1134, 0, 0.7749], ["Te", "4i", 0.3647, 0, 0.7042]], "relaxed_in": "r²SCAN", "starting_structure": "a calculated one from the Alexandria database", "slab": {"atoms": 28, "thickness_A": 12.4, "surface_cell": {"a": 6.93, "b": 8.0, "gamma": 90.0}}}, "values": {"surface_energy_J_per_m2": 0.77, "work_function_eV": 4.16, "tensile_surface_stress_averaged_over_directions_N_per_m": -0.2, "outer_atoms_move_out_from_slab_middle_A": {"V": -0.7}, "moment_within_spheres_of_topmost_atoms_μB": {"V": 0.61}, "their_moment_within_spheres_in_the_crystal_μB": {"V": 2.31}}, "ground_state": {"method": "r²SCAN", "program": "dft", "energy_above_hull_meV_per_atom": 0, "magnetic_order": "ferromagnetic", "kind_of_order_is_decided_in_this_method": false}, "notes_on_the_results": {"notes": ["Relaxing forms new V–V bonds of 2.44 Å in place of severed ones.", "The slab was started in the crystal's magnetic order, and no other was tried at the face. Some V atoms near a face lost over 1.5 μB. That may be real, but the run may also have settled in a higher state, which would make its values false.", "The remaining notes are on the crystal's structure and ground state.", "The crystal's relaxation moved far from the starting structure.", "Learned potentials relaxed some other structures of this formula and put them higher, and DFT didn't calculate them, so one may still be lower.", "The magnetic order is undecided, since the lowest states are too close to rank with confidence."]}, "run_times": {"this_property": ["The learned potential PET-OMat, first guess at the structure, which DFT may not use (7 atoms): 9 s on 4 vCPUs (Intel Xeon).", "The learned potential PET-OMat, screening and relaxations of candidate slabs, 3 runs (at most 96 atoms): from 38 s (1 face) to 2.9 min (15 faces) on 16 vCPUs (AMD EPYC), summing to 4.4 min.", "r²SCAN relaxation in a fixed cell, 3 runs (spin-polarised, cell with vacuum): from 40 s (14 atoms, 50 k-points, 5 steps) to 2.1 min (28 atoms, 30 k-points, 7 steps) on 16 vCPUs (AMD EPYC), summing to 4.7 min.", "r²SCAN single point, 6 runs (spin-polarised): from 50 s (7 atoms, 1,152 k-points) to 84 s (21 atoms, 64 k-points, cell with vacuum) on 16 vCPUs (AMD EPYC), summing to 6.9 min.", "Together these used 4.3 vCPU-hours.", "These runs were for 3 cuts of its faces together."]}}